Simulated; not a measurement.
{"formula": "C14H15N3O3", "space_group": "P-1", "property": "band gap", "method": {"name": "HSE06, without phonons or spin–orbit coupling, but for the values that name the coupling", "program": "dft", "known_error": ""}, "notes": ["Coordinates of k are in the reciprocal axes of the conventional cell."], "values": {"band_gap_eV": 3.12, "gap_type": "direct", "valence_top_at": "zone-boundary point k = (0.5, 0, 0)", "conduction_bottom_at": "zone-boundary point k = (0.5, 0, 0)", "least_direct_gap_eV": 3.12, "band_gap_with_spin_orbit_eV": 3.12}, "structure": {"cell": {"a": 8.645, "b": 8.735, "c": 8.847, "alpha": 80.19, "beta": 84.98, "gamma": 67.22}, "sites": [["C", "2i", 0.0501, 0.0935, 0.1988], ["C", "2i", 0.1123, 0.1144, 0.3293], ["C", "2i", 0.1385, 0.099, 0.0596], ["C", "2i", 0.1672, 0.5716, 0.0989], ["C", "2i", 0.1698, 0.6041, 0.3494], ["C", "2i", 0.2549, 0.1194, 0.6172], ["C", "2i", 0.2595, 0.1471, 0.3244], ["C", "2i", 0.2837, 0.1315, 0.0506], ["C", "2i", 0.3022, 0.6203, 0.0605], ["C", "2i", 0.3061, 0.6542, 0.3227], ["C", "2i", 0.3197, 0.172, 0.4636], ["C", "2i", 0.3432, 0.1607, 0.1802], ["C", "2i", 0.3634, 0.7026, 0.454], ["C", "2i", 0.3729, 0.6628, 0.1735], ["H", "2i", 0.0675, 0.9245, 0.7947], ["H", "2i", 0.0428, 0.1104, 0.4369], ["H", "2i", 0.1059, 0.4579, 0.7464], ["H", "2i", 0.0924, 0.0807, 0.9568], ["H", "2i", 0.1371, 0.2149, 0.6496], ["H", "2i", 0.1107, 0.5379, 0.0117], ["H", "2i", 0.1146, 0.5974, 0.4641], ["H", "2i", 0.2168, 0.5654, 0.6984], ["H", "2i", 0.2345, 0.004, 0.6161], ["H", "2i", 0.3454, 0.0954, 0.7051], ["H", "2i", 0.3521, 0.1391, 0.943], ["H", "2i", 0.3497, 0.6267, 0.9433], ["H", "2i", 0.4028, 0.3204, 0.6515], ["H", "2i", 0.4766, 0.7034, 0.1431], ["H", "2i", 0.4956, 0.2281, 0.2645], ["O", "2i", 0.2206, 0.4558, 0.7489], ["O", "2i", 0.2795, 0.7244, 0.5748], ["O", "2i", 0.4795, 0.2003, 0.1626], ["N", "2i", 0.1006, 0.5642, 0.241], ["N", "2i", 0.4338, 0.2364, 0.443], ["N", "2i", 0.4902, 0.2722, 0.5669]], "relaxed_in": "r²SCAN+rVV10", "starting_structure": "a measured one from the Crystallography Open Database"}, "ground_state": {"method": "r²SCAN+rVV10", "program": "dft", "energy_above_hull_meV_per_atom": 205, "band_gap_eV": 2.38, "magnetic_order": "none"}, "notes_on_the_results": {"notes": ["The valence bands are as high at the zone-boundary point k = (0, 0, 0.5), to within 0.01 eV.", "Spin–orbit coupling doesn't change the gap in r²SCAN on this structure, and so is taken not to change HSE06's.", "The remaining notes are on the crystal's structure and ground state.", "Its volume ends 9% smaller than in the measured structure from which it began. The calculation leaves out thermal and zero-point expansion."]}, "run_times": {"this_property": ["HSE06 single point with band energies (70 atoms, 18 k-points, bands at 6 k-points): 36 s on 32 vCPUs (Intel Xeon).", "r²SCAN single point, 2 runs (70 atoms): 13 s (3×3×3 k-mesh) and 23 s (80 k-points) on 16 vCPUs (Intel Xeon).", "r²SCAN single point with band energies, 2 runs (70 atoms, 3×3×3 k-mesh): 33 s (bands at 31 k-points) and 41 s (bands at 77 k-points) on 16 vCPUs (Intel Xeon).", "r²SCAN+SOC single point with band energies (70 atoms, 3×3×3 k-mesh, with a search for the band edges over many further k-points): 71 s on 16 vCPUs (Intel Xeon).", "Together these used 67 vCPU-minutes.", "Of these, the runs added for a study of the band edges with spin–orbit coupling (methods run: r²SCAN, r²SCAN+SOC) used 48 vCPU-minutes.", "A calculation may also rest on runs that weren't added for it."]}}